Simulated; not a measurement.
{"formula": "Y3Ni2Ge7", "space_group": "Cmmm", "property": "relaxed structure and formation energy", "method": {"name": "r²SCAN", "program": "dft", "known_error": "On alloys and other crystals with few anions or none in our tests, it missed measured formation enthalpies by 0.05 eV per atom and volumes by 1.5% on average. Its competing phases and elements may have used any of our builds. Put on one zero, their energies agreed within 0.13 meV per atom in nine of ten, but about one magnetic run in fifty ended in another state."}, "notes": ["A learned potential took the relaxation's first steps, and DFT finished it. No distortion of lower symmetry was looked for, except any that an order of spins or orbitals brings, so the crystal may be unstable against one.", "The hull is built from a list of measured and predicted phases of these elements, in the same method. Most of those were relaxed by a learned potential and then loosely by DFT, which in a few left the potential's cell as it was.", "In our tests the cohesive energies of 22 transition metals missed by 0.4 eV per atom on average, and a compound carries its elements' errors in proportion.", "The states at the Fermi level are averaged over about 0.1 eV.", "A label such as Y1 counts that element's sites, in the structure's order.", "The formation energy is relative to hcp Y (ferromagnetic in r²SCAN, unlike the real metal; the moments lower that metal by about 40 meV per Y atom), ferromagnetic fcc Ni and diamond Ge.", "Our list of phases has no other structure of this formula, so none was compared."], "values": {"formation_energy_eV_per_atom": -0.634, "energy_above_hull_meV_per_atom": 42, "cohesive_energy_eV_per_atom": 4.7, "band_gap_eV": 0.0, "states_at_fermi_level_per_eV_per_atom": 0.29, "unenhanced_sommerfeld_coefficient_mJ_per_K2_per_mol_of_atoms": 0.68, "density_g_per_cm3": 6.75, "volume_Å3_per_atom": 18.29, "magnetic_order": "none", "dimensions_of_bonding": 3, "is_polar": false, "nearest_neighbours_Å": {"Ni–Ge": 2.3, "Y–Ge": 2.96}, "neighbours": {"Y1": "12 Ge (4 at 2.96 and 8 at 3.05 Å)", "Y2": "10 Ge at 3.10 to 3.19 Å and 4 Ni at 3.26 Å", "Ni": "5 Ge (1 at 2.30, 2 at 2.33 and 2 at 2.34 Å) and 5 Y (1 at 3.25 and 4 at 3.26 Å)", "Ge1": "4 Y at 2.96 Å and 8 Ge (4 at 3.05 and 4 at 3.06 Å) [cuboctahedron]", "Ge2": "1 Ni at 2.30 Å, 2 Ge at 2.53 Å and 6 Y (4 at 3.10 and 2 at 3.16 Å)", "Ge3 and Ge4": "2 Ni at 2.33 to 2.34 Å (127° apart), 6 Ge at 2.96 to 3.06 Å and 4 Y at 3.05 to 3.19 Å"}, "shortest_distances_of_other_pairs_Å": {"Y–Y": 3.91}, "lowest_mixture_of_other_formulas": [{"formula": "Y2NiGe4", "space_group": "Amm2", "share_of_atoms": 0.583, "formation_energy_eV_per_atom": -0.726, "structure_is_by_analogy": true}, {"formula": "YNiGe3", "space_group": "Cmmm", "share_of_atoms": 0.417, "formation_energy_eV_per_atom": -0.607, "structure_is_from": "the Materials Project"}], "energy_above_that_mixture_meV_per_atom": 42}, "structure": {"cell": {"a": 4.171, "b": 25.093, "c": 4.194}, "sites": [["Y", "2a", 0, 0, 0], ["Y", "4j", 0, 0.3158, 0.5], ["Ni", "4i", 0, 0.1297, 0], ["Ge", "2c", 0.5, 0, 0.5], ["Ge", "4i", 0, 0.2215, 0], ["Ge", "4i", 0, 0.4114, 0], ["Ge", "4j", 0, 0.0884, 0.5]], "relaxed_in": "r²SCAN", "before_relaxation": {"source": "a calculated one from the Alexandria database", "space_group": "Cmmm", "cell": {"a": 4.219, "b": 25.3, "c": 4.206}, "sites": [["Y", "2a", 0, 0, 0], ["Y", "4j", 0, 0.3153, 0.5], ["Ni", "4i", 0, 0.13, 0], ["Ge", "2c", 0.5, 0, 0.5], ["Ge", "4i", 0, 0.2218, 0], ["Ge", "4i", 0, 0.4113, 0], ["Ge", "4j", 0, 0.0883, 0.5]]}}, "notes_on_the_results": {"notes": ["The relaxed crystal is itself among the listed phases, one built by analogy with a form of Ce₃Ni₂Ge₇.", "No lower state came from starting with parallel or opposed spins."]}, "run_times": {"relaxation_and_ground_state": ["The learned potential PET-OMat, first guess at the structure, which DFT may not use (12 atoms): 10 s on 4 vCPUs (AMD EPYC).", "r²SCAN single point, 5 runs (12 atoms): from 14 s (42 k-points, spin-polarised) to 27 s (288 k-points, light settings) on 4 vCPUs (AMD EPYC), summing to 1.8 min.", "r²SCAN single point, 10 runs: from 12 s (12 atoms, 243 k-points, spin-polarised, light settings) to 35 s (24 atoms, 144 k-points, spin-polarised, light settings) on 16 vCPUs (AMD EPYC), summing to 3.6 min.", "r²SCAN relaxation, 2 runs (12 atoms): 13 s (243 k-points, 5 steps) and 19 s (480 k-points, 4 steps) on 16 vCPUs (AMD EPYC).", "r²SCAN single point with band energies (12 atoms, 200 k-points, bands at 179 k-points): 18 s on 16 vCPUs (AMD EPYC).", "Together these used 78 vCPU-minutes."]}}